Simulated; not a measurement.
{"material": "amorphous Ta₀.₇Ho₀.₃O₂.₂ on Ge", "family": "amorphous insulators on silicon, germanium and other cubic channels", "design": {"channel": "Ge", "host": "Ta", "guest": "Ho", "share": 0.3, "nitrogen": 0}, "what": "one cell of amorphous Ta₀.₇Ho₀.₃O₂.₂", "formula": "Ho9Ta21O66", "method": "Quenched from the melt with the learned potential PET-MAD, which also gave the vibrations, and relaxed with its cell in r²SCAN (our DFT code). The gap with vibrations is from one snapshot, so its difference from the gap at rest is noisy. A gap is at Γ. It passes over one filled level for every 20 anions, and up to as many empty ones that are spread over fewer than ten atoms. The optical permittivity is from r²SCAN in VASP.", "check_against_measurements": {"summary": "This method failed its check, against internal photoemission from one group on 12 channels and photoemission from seven groups on silicon. Between channels, a change in the insulator's conduction edge over the channel's valence edge was 0.68 eV off (root mean square), where 0.5 was allowed and predicting no change gives 0.70. A change of insulator was 0.69 eV off for electrons, against 0.64, and 0.87 for holes, against 0.92. Without silica, both were about twice as far off as predicting no change. Against internal photoemission, the conduction edges of insulators other than silica lay 0.5 eV too low on silicon, on average, and 0.5 eV too high on germanium. Barriers for holes were 0.7 eV too high on average, and Al₂O₃'s and HfO₂'s on silicon 0.9 to 2.3 eV too high. Nine of the alloy channels weren't compared, SiGe among them. The channel's gap, which the barrier for electrons subtracts, is unchecked, as are the density, the permittivity and the bonds.", "properties": {}}, "known_limit": "Where our DFT code holds a lanthanide's 4f shell in the core, it uses pslibrary's PAW files with an added f projector. That projector was set by agreement with VASP, so a repeat in VASP isn't wholly independent.", "caveats": ["The learned potential treated Ho as Y. DFT has Ho with its 4f shell in the core, so the edges leave out any 4f levels.", "By our own rule, a cell is partly crystallised if its cations' strongest Bragg peak is over half a perfect crystal's. Glassy ones have 0.15 to 0.4 of it, and some lie between.", "The hybrid's gaps of these glasses can miss those of real films by about 2 eV either way. Silica's is 9.9 eV against a measured 8.9 (Afanas'ev and Stesmans, 2000)."], "quench_ps": 14.1, "partly_crystallised": false, "density_g_cm3": 7.487, "optical_permittivity_zz": 3.713, "gap_ev": {"r2scan": 4.165, "hse06": 5.24, "dielectric_dependent_pbe0": 6.189, "dielectric_dependent_pbe0_with_vibrations": 5.938}, "cations": {"Ho": {"anions_around": 6.889, "median_bond_angstrom": 2.306}, "Ta": {"anions_around": 5.571, "median_bond_angstrom": 1.964}}, "largest_force_left_ev_angstrom": 0.053, "structure_from_learned_potential": {"lattice_angstrom": [[11.252, 0.0, 0.0], [0.0, 11.252, 0.0], [0.0, 0.0, 11.252]], "sites_fractional": [["Ho", 0.415, 0.2386, 0.646], ["O", 0.9278, 0.5862, 0.0141], ["O", 0.579, 0.6012, 0.7886], ["O", 0.8557, 0.2666, 0.8919], ["Ta", 0.1967, 0.6595, 0.2287], ["Ta", 0.2783, 0.7491, 0.9677], ["Ta", 0.5188, 0.0615, 0.1639], ["Ta", 0.4626, 0.8064, 0.3673], ["O", 0.5996, 0.8988, 0.4851], ["O", 0.9202, 0.4396, 0.331], ["O", 0.442, 0.5065, 0.9502], ["Ta", 0.855, 0.713, 0.9304], ["O", 0.5487, 0.4702, 0.2468], ["O", 0.6372, 0.867, 0.7348], ["O", 0.2294, 0.044, 0.3142], ["Ta", 0.173, 0.3073, 0.8728], ["Ta", 0.043, 0.8918, 0.0153], ["O", 0.5642, 0.3267, 0.7795], ["Ho", 0.0545, 0.936, 0.3465], ["O", 0.6609, 0.5031, 0.5032], ["O", 0.2382, 0.6149, 0.5507], ["O", 0.1109, 0.1568, 0.9452], ["O", 0.4536, 0.1184, 0.4476], ["O", 0.1999, 0.9072, 0.9508], ["O", 0.4676, 0.9409, 0.2621], ["Ho", 0.9131, 0.6283, 0.222], ["O", 0.8548, 0.3178, 0.5647], ["O", 0.213, 0.1789, 0.5339], ["Ta", 0.813, 0.4424, 0.4607], ["Ho", 0.8079, 0.0139, 0.14], ["Ho", 0.2062, 0.1424, 0.1287], ["O", 0.7196, 0.1054, 0.5129], ["O", 0.4411, 0.7883, 0.9565], ["O", 0.0196, 0.2016, 0.3362], ["Ho", 0.713, 0.2157, 0.6845], ["Ho", 0.3819, 0.4343, 0.1191], ["O", 0.9211, 0.0158, 0.9608], ["Ta", 0.2631, 0.4812, 0.4615], ["O", 0.3599, 0.037, 0.6478], ["O", 0.8753, 0.097, 0.7125], ["Ta", 0.5106, 0.9436, 0.6324], ["O", 0.9785, 0.811, 0.8737], ["O", 0.4739, 0.6531, 0.4506], ["O", 0.0466, 0.7595, 0.6391], ["O", 0.2207, 0.3116, 0.2291], ["O", 0.286, 0.3278, 0.76], ["Ta", 0.5584, 0.7575, 0.8328], ["O", 0.2693, 0.3137, 0.0079], ["O", 0.3831, 0.0907, 0.0805], ["O", 0.2367, 0.6939, 0.8262], ["O", 0.3826, 0.8792, 0.5038], ["O", 0.5894, 0.2822, 0.5466], ["Ta", 0.7757, 0.9555, 0.4365], ["O", 0.3764, 0.3857, 0.5201], ["Ta", 0.9015, 0.4107, 0.9914], ["Ta", 0.9002, 0.7041, 0.6188], ["O", 0.2964, 0.62, 0.0862], ["O", 0.6321, 0.0031, 0.0635], ["O", 0.8352, 0.6645, 0.7672], ["O", 0.4283, 0.8142, 0.7219], ["O", 0.3133, 0.7675, 0.297], ["O", 0.0652, 0.7397, 0.3075], ["O", 0.5678, 0.0877, 0.6959], ["O", 0.6934, 0.7534, 0.946], ["O", 0.5771, 0.3533, 0.0399], ["Ta", 0.5997, 0.5814, 0.3604], ["O", 0.0491, 0.9952, 0.1506], ["Ta", 0.5822, 0.4497, 0.8863], ["Ho", 0.2423, 0.7835, 0.636], ["Ta", 0.6817, 0.3349, 0.1739], ["O", 0.7706, 0.2082, 0.1271], ["Ta", 0.9548, 0.142, 0.8486], ["O", 0.753, 0.4698, 0.9097], ["O", 0.7138, 0.3212, 0.3505], ["O", 0.9118, 0.5594, 0.5417], ["Ta", 0.2847, 0.0449, 0.4752], ["O", 0.7927, 0.4538, 0.1348], ["O", 0.6829, 0.0503, 0.3061], ["Ta", 0.6059, 0.1876, 0.4125], ["O", 0.5414, 0.2184, 0.2394], ["O", 0.132, 0.7543, 0.0869], ["O", 0.9269, 0.0222, 0.4763], ["O", 0.854, 0.9, 0.298], ["O", 0.0459, 0.4203, 0.896], ["O", 0.9907, 0.3319, 0.1134], ["Ho", 0.0134, 0.1913, 0.5468], ["O", 0.8138, 0.8114, 0.5279], ["O", 0.0654, 0.2234, 0.7431], ["Ta", 0.0633, 0.348, 0.2774], ["O", 0.1199, 0.3956, 0.4441], ["O", 0.7677, 0.6, 0.3407], ["O", 0.0881, 0.5303, 0.2123], ["O", 0.3001, 0.5324, 0.3036], ["O", 0.8943, 0.8051, 0.0821], ["O", 0.59, 0.7333, 0.2786], ["O", 0.1624, 0.934, 0.5147]]}, "structure_after_r2scan": {"lattice_angstrom": [[11.243, -0.389, -0.306], [-0.389, 11.107, -0.065], [-0.306, -0.065, 11.283]], "sites_fractional": [["Ho", 0.4317, 0.2521, 0.6436], ["O", 0.9375, 0.5716, 0.9889], ["O", 0.5437, 0.6208, 0.8084], ["O", 0.8975, 0.2899, 0.9118], ["Ta", 0.1852, 0.6661, 0.2244], ["Ta", 0.2716, 0.7519, 0.9687], ["Ta", 0.503, 0.0398, 0.1627], ["Ta", 0.4586, 0.8062, 0.3841], ["O", 0.5873, 0.9066, 0.4896], ["O", 0.9491, 0.4623, 0.3359], ["O", 0.4424, 0.4741, 0.9749], ["Ta", 0.8293, 0.6887, 0.9243], ["O", 0.514, 0.4706, 0.2553], ["O", 0.6298, 0.8751, 0.7301], ["O", 0.2066, 0.0409, 0.3157], ["Ta", 0.2059, 0.282, 0.8817], ["Ta", 0.0383, 0.8876, 0.0003], ["O", 0.5911, 0.3565, 0.764], ["Ho", 0.0367, 0.9261, 0.3374], ["O", 0.6744, 0.5107, 0.4965], ["O", 0.2468, 0.6404, 0.5783], ["O", 0.1154, 0.134, 0.943], ["O", 0.4449, 0.1144, 0.4178], ["O", 0.1919, 0.9023, 0.9336], ["O", 0.4565, 0.901, 0.2493], ["Ho", 0.9021, 0.6089, 0.1945], ["O", 0.8658, 0.3302, 0.5496], ["O", 0.2126, 0.183, 0.5316], ["Ta", 0.8233, 0.4479, 0.4393], ["Ho", 0.7807, 0.9566, 0.0941], ["Ho", 0.1887, 0.1421, 0.1447], ["O", 0.7211, 0.1155, 0.4959], ["O", 0.4372, 0.7938, 0.9715], ["O", 0.0244, 0.2287, 0.3587], ["Ho", 0.7203, 0.2435, 0.6641], ["Ho", 0.3538, 0.4398, 0.1404], ["O", 0.9098, 0.0073, 0.9446], ["Ta", 0.2934, 0.5213, 0.4847], ["O", 0.3632, 0.0521, 0.6398], ["O", 0.8685, 0.1254, 0.7098], ["Ta", 0.5097, 0.9555, 0.6372], ["O", 0.9638, 0.7935, 0.8723], ["O", 0.4459, 0.6327, 0.4351], ["O", 0.0305, 0.7818, 0.6519], ["O", 0.2431, 0.3067, 0.2576], ["O", 0.3301, 0.2999, 0.7875], ["Ta", 0.5484, 0.7798, 0.8472], ["O", 0.2854, 0.2825, 0.0311], ["O", 0.355, 0.0633, 0.1011], ["O", 0.2322, 0.6863, 0.8279], ["O", 0.3761, 0.8762, 0.5134], ["O", 0.5894, 0.2886, 0.5224], ["Ta", 0.7654, 0.9585, 0.423], ["O", 0.3885, 0.419, 0.5582], ["Ta", 0.9887, 0.4083, 0.0255], ["Ta", 0.8832, 0.7158, 0.6196], ["O", 0.2916, 0.6256, 0.0932], ["O", 0.5948, 0.9914, 0.0462], ["O", 0.8042, 0.6594, 0.7548], ["O", 0.4158, 0.8486, 0.7445], ["O", 0.2915, 0.7665, 0.3154], ["O", 0.046, 0.7248, 0.2923], ["O", 0.5775, 0.1082, 0.6873], ["O", 0.6991, 0.7986, 0.945], ["O", 0.6271, 0.333, 0.0104], ["Ta", 0.5975, 0.5758, 0.361], ["O", 0.039, 0.9823, 0.1447], ["Ta", 0.5779, 0.4589, 0.8984], ["Ho", 0.2278, 0.8083, 0.6569], ["Ta", 0.7151, 0.2919, 0.1473], ["O", 0.7863, 0.1571, 0.116], ["Ta", 0.9562, 0.1488, 0.8532], ["O", 0.711, 0.5586, 0.9626], ["O", 0.7269, 0.3177, 0.3292], ["O", 0.908, 0.5805, 0.5318], ["Ta", 0.2761, 0.0486, 0.474], ["O", 0.8409, 0.4116, 0.124], ["O", 0.6526, 0.0359, 0.3005], ["Ta", 0.6024, 0.1865, 0.3919], ["O", 0.5546, 0.2103, 0.2122], ["O", 0.1293, 0.758, 0.0804], ["O", 0.9231, 0.0249, 0.4664], ["O", 0.8332, 0.9056, 0.2823], ["O", 0.1183, 0.4182, 0.9193], ["O", 0.0436, 0.2911, 0.1292], ["Ho", 0.0137, 0.1953, 0.5509], ["O", 0.7987, 0.8163, 0.5183], ["O", 0.0786, 0.2231, 0.7504], ["Ta", 0.099, 0.367, 0.3063], ["O", 0.1489, 0.4156, 0.4694], ["O", 0.7538, 0.5683, 0.3005], ["O", 0.0751, 0.5124, 0.1652], ["O", 0.2544, 0.5306, 0.3075], ["O", 0.8893, 0.7833, 0.0766], ["O", 0.6043, 0.7436, 0.325], ["O", 0.1541, 0.9303, 0.5104]]}, "run_times": ["r²SCAN and HSE06 on the channel's crystal in our DFT code (8 atoms): 44 s on 16 vCPUs (Intel Xeon).", "melt, quench and vibrations of the glass with PET-MAD, 6 runs (96 atoms): 1,197 to 1,975 s each on 4 vCPUs (AMD EPYC).", "r²SCAN relaxation of the glass in our DFT code, 6 runs (96 atoms): 202 to 640 s each on 16 vCPUs (AMD EPYC, Intel Xeon).", "levels of the glass in our DFT code, once with HSE06 and twice with dielectric-dependent PBE0, 6 runs (96 atoms): 179 to 404 s each on 16 vCPUs (AMD EPYC, Intel Xeon).", "melt and quench of the insulator on the channel with PET-MAD, 10 runs (232 atoms): 652 to 1,073 s each on 16 vCPUs (AMD EPYC, Intel Xeon).", "r²SCAN relaxation of the stack in our DFT code, 10 runs (232 atoms): 427 to 1,250 s each on 16 vCPUs (AMD EPYC, Intel Xeon)."]}